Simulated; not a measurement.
{"formula": "TiMnPt6", "space_group": "P4/mmm", "property": "Bader charges", "method": {"name": "r²SCAN, with Bader's analysis of the density", "program": "our DFT code", "known_error": "In our tests on over 100 crystals, our DFT code's and VASP's mean charges of an element differed by 0.01 e in the median, and by about 0.3 e at most, in perchlorates, where our DFT code's match a calculation with all the electrons."}, "notes": ["Sites are numbered by element in the order of the structure's list, and are given only where an element's atoms differ by 0.05 e or more.", "A Bader charge is not an oxidation state: in a salt it's usually smaller, and in an alloy it also counts how the atoms share the space.", "Our own script averages the atoms' charges, and gives any maximum of the density on a bond between two like atoms of a non-metal or metalloid to those atoms.", "Electrons between the atoms, as in an electride, count as an atom's unless the density has a maximum there.", "The values leave out spin–orbit coupling.", "The remaining notes are on the crystal's structure and ground state.", "r²SCAN can give a metal moments that are too large, or that the real one lacks, and can choose the wrong order."], "structure": {"cell": {"a": 3.92, "c": 7.815}, "sites": [["Ti", "1a", 0, 0, 0], ["Mn", "1b", 0, 0, 0.5], ["Pt", "1c", 0.5, 0.5, 0], ["Pt", "1d", 0.5, 0.5, 0.5], ["Pt", "4i", 0, 0.5, 0.2459]], "relaxed_in": "r²SCAN", "starting_structure": "a calculated one from the Alexandria database"}, "values": {"mean_charges_e": {"Ti": 1.7, "Mn": 1.11, "Pt": -0.47}, "charges_of_unlike_sites_e": {"Pt1": -0.5, "Pt2": -0.42, "Pt3": -0.47}, "mean_basin_volumes_Å3": {"Ti": 8.7, "Mn": 9.8, "Pt": 16.9}}, "ground_state": {"method": "r²SCAN", "program": "our DFT code", "energy_above_hull_meV_per_atom": 0, "magnetic_order": "ferromagnetic"}, "run_times": {"this_property": ["Our DFT code, r²SCAN single point with Bader charges (8 atoms, 784 k-points, spin-polarised): 89 s on 4 vCPUs (AMD EPYC)."]}}